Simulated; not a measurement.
{"formula": "Y2SeS2", "space_group": "Immm", "property": "electronic permittivity and Born charges", "method": {"name": "HSE06 perturbation theory, with the ions held, on the structure from r²SCAN+rVV10", "program": "dft", "known_error": "In our tests of HSE06 on 19 crystals without moments, the electronic permittivity was typically 2% from the measured one, and at worst 35% too low."}, "notes": ["The indices and the reflectance, at normal incidence, hold well below the gap and above the vibrations, and the polarisability is by Clausius and Mossotti's relation. A single permittivity is a mean over directions, and the single index and the reflectance follow from the mean electronic permittivity. The principal indices are listed lowest first, and the birefringence is their spread.", "Tensors have x along a and y in the plane of a and b, and a Born tensor is that of the atom at its site's listed position, with a row for each direction of the field.", "The structure's stability wasn't tested in HSE06.", "The remaining notes are on the crystal's structure and ground state.", "The gap in r²SCAN+rVV10 is typically 20 to 30% too narrow, by our tests."], "structure": {"cell": {"a": 4.02, "b": 5.37, "c": 12.638}, "sites": [["Y", "4i", 0, 0, 0.1608], ["Se", "2b", 0, 0.5, 0.5], ["S", "4j", 0.5, 0, 0.306]], "relaxed_in": "r²SCAN+rVV10", "starting_structure": "a calculated one, made by putting other elements into a structure from the Materials Project or the Crystallography Open Database and relaxing it with the learned potential PET-OMat"}, "values": {"electronic_permittivity": 5.42, "refractive_index": 2.33, "principal_refractive_indices": [2.285, 2.287, 2.41], "birefringence": 0.125, "reflectance_below_the_gap": 0.159, "electronic_polarisability_Å3_per_formula_unit": 19.4, "electronic_permittivity_tensor": [[5.81, 0, 0], [0, 5.22, 0], [0, 0, 5.23]], "born_charges_e": [{"site": "Y", "mean": 3.81, "tensor": [[4.12, 0, 0], [0, 3.83, 0], [0, 0, 3.48]]}, {"site": "Se", "mean": -2.55, "tensor": [[-3.57, 0, 0], [0, -0.8, 0], [0, 0, -3.28]]}, {"site": "S", "mean": -2.54, "tensor": [[-2.34, 0, 0], [0, -3.44, 0], [0, 0, -1.83]]}]}, "ground_state": {"method": "r²SCAN+rVV10", "program": "dft", "energy_above_hull_meV_per_atom": 14, "magnetic_order": "none"}, "run_times": {"this_property": ["HSE06 single point (5 atoms, 36 k-points): 11 s on 16 vCPUs (Intel Xeon).", "HSE06 DFPT permittivity and Born charges with their ground state (5 atoms, 36 k-points, further k-points of its own for the field's response): 51 s on 16 vCPUs (AMD EPYC).", "Together these used 17 vCPU-minutes."]}}